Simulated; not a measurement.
{"formula": "Ba2Pd3Zn", "space_group": "Pmm2", "property": "relaxed structure and formation energy", "method": {"name": "r²SCAN", "program": "dft", "known_error": "On alloys and other crystals with few anions or none in our tests, it missed measured formation enthalpies by 0.05 eV per atom and volumes by 1.5% on average. Its competing phases and elements may have used any of our builds. Put on one zero, their energies agreed within 0.13 meV per atom in nine of ten, but about one magnetic run in fifty ended in another state."}, "notes": ["A learned potential took the relaxation's first steps, and DFT finished it. No distortion of lower symmetry was looked for, except any that an order of spins or orbitals brings, so the crystal may be unstable against one.", "The hull is built from a list of measured and predicted phases of these elements, in the same method. Most of those were relaxed by a learned potential and then loosely by DFT, which in a few left the potential's cell as it was.", "In our tests the cohesive energies of 22 transition metals missed by 0.4 eV per atom on average, and a compound carries its elements' errors in proportion.", "The states at the Fermi level are averaged over about 0.1 eV.", "A label such as Ba1 counts that element's sites, in the structure's order.", "The formation energy is relative to bcc Ba, fcc Pd (ferromagnetic in r²SCAN, unlike the real metal; the moments lower that metal by about 10 meV per Pd atom) and hcp Zn.", "Our list of phases has no other structure of this formula, so none was compared."], "structure": {"cell": {"a": 4.5, "b": 4.457, "c": 7.845}, "sites": [["Ba", "1a", 0, 0, 0], ["Ba", "1b", 0, 0.5, 0.4689], ["Pd", "1c", 0.5, 0, 0.3231], ["Pd", "1c", 0.5, 0, 0.6648], ["Pd", "1d", 0.5, 0.5, 0.1329], ["Zn", "1d", 0.5, 0.5, 0.815]], "relaxed_in": "r²SCAN", "before_relaxation": {"source": "a calculated one from the Alexandria database", "space_group": "Pmm2", "cell": {"a": 4.5, "b": 4.53, "c": 7.94}, "sites": [["Ba", "1a", 0, 0, 0], ["Ba", "1b", 0, 0.5, 0.47], ["Pd", "1c", 0.5, 0, 0.3226], ["Pd", "1c", 0.5, 0, 0.6645], ["Pd", "1d", 0.5, 0.5, 0.1347], ["Zn", "1d", 0.5, 0.5, 0.8156]]}}, "values": {"formation_energy_eV_per_atom": -0.543, "energy_above_hull_meV_per_atom": 80, "cohesive_energy_eV_per_atom": 3.52, "band_gap_eV": 0.0, "states_at_fermi_level_per_eV_per_atom": 0.4, "unenhanced_sommerfeld_coefficient_mJ_per_K2_per_mol_of_atoms": 0.95, "density_g_per_cm3": 6.96, "volume_Å3_per_atom": 26.22, "magnetic_order": "none", "dimensions_of_bonding": 3, "is_polar": true, "nearest_neighbours_Å": {"Pd–Zn": 2.49, "Pd–Pd": 2.68, "Ba–Pd": 3.33}, "neighbours": {"Ba1": "8 Pd (4 at 3.33, 2 at 3.39 and 2 at 3.46 Å) and 4 Zn at 3.48 Å", "Ba2": "10 Pd (4 at 3.37, 2 at 3.47 and 4 at 3.52 Å) and 2 Zn at 3.53 Å", "Pd1": "3 Pd at 2.68 Å and 6 Ba (4 at 3.37 and 2 at 3.39 Å)", "Pd2": "2 Zn at 2.52 Å, 1 Pd at 2.68 Å and 6 Ba (2 at 3.46 and 4 at 3.52 Å)", "Pd3": "1 Zn at 2.49 Å, 2 Pd at 2.68 Å and 6 Ba (4 at 3.33 and 2 at 3.47 Å)", "Zn": "3 Pd (1 at 2.49 and 2 at 2.52 Å) and 6 Ba (4 at 3.48 and 2 at 3.53 Å)"}, "lowest_mixture_of_other_formulas": [{"formula": "BaPd", "space_group": "P6_3/mmc", "share_of_atoms": 0.5, "formation_energy_eV_per_atom": -0.589, "structure_is_from": "the Materials Project"}, {"formula": "BaPd3Zn2", "space_group": "P6/mmm", "share_of_atoms": 0.5, "formation_energy_eV_per_atom": -0.656, "structure_is_from": "Alexandria"}], "energy_above_that_mixture_meV_per_atom": 80}, "notes_on_the_results": {"notes": ["No lower state came from starting with parallel spins."]}, "run_times": {"relaxation_and_ground_state": ["The learned potential PET-MAD, first guess at the structure, which DFT may not use (6 atoms): 13 s on 4 vCPUs (AMD EPYC).", "r²SCAN single point, 5 runs (6 atoms): from 14 s (192 k-points, spin-polarised, light settings) to 29 s (630 k-points) on 4 vCPUs (AMD EPYC), summing to 99 s.", "r²SCAN relaxation, 2 runs (6 atoms): 11 s (280 k-points, 5 steps) and 17 s (630 k-points, 4 steps) on 16 vCPUs (AMD EPYC).", "r²SCAN single point with band energies (6 atoms, 280 k-points, bands at 254 k-points): 12 s on 16 vCPUs (AMD EPYC).", "Together these used 18 vCPU-minutes."]}}